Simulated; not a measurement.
{"formula": "ZnAl2O4", "space_group": "Fd-3m", "property": "relaxed structure and ground state", "method": {"name": "r²SCAN", "program": "ABINIT 10.8.3", "in_general": "The crystal is relaxed with density functional theory in ABINIT, a plane-wave PAW code, using r²SCAN, a meta-GGA functional, with spin. DFT starts from a learned potential's guess (PET-MAD or PET-OMat) where that lies near the starting structure, and from the starting structure too where the guess goes far. A few collinear magnetic orders are tried wherever a moment survives, and the relaxation keeps the starting symmetry unless such an order lowers it. All this is at 0 K, for perfectly ordered crystals, without zero-point energy, spin–orbit coupling, a Hubbard U or long-range dispersion forces. ABINIT's PAW files are the JTH set, which was made with PBE.", "caveats": ["With this program's PAW files, the formation energies of some oxides, nitrides and fluorides lay 0.04 to 0.07 eV per atom from another program's in tests."]}, "structure": {"origin_choice": 2, "cell": {"a": 8.085}, "sites": [["Zn", "8a", 0.125, 0.125, 0.125], ["Al", "16d", 0.5, 0.5, 0.5], ["O", "32e", 0.2642, 0.2642, 0.2642]], "relaxed_in": "r²SCAN", "starting_structure": "a measured one from the Crystallography Open Database", "before_relaxation": {"space_group": "Fd-3m", "origin_choice": 2, "cell": {"a": 8.085}, "sites": [["Zn", "8a", 0.125, 0.125, 0.125], ["Al", "16d", 0.5, 0.5, 0.5], ["O", "32e", 0.2644, 0.2644, 0.2644]]}}, "values": {"volume_Å3_per_atom": 9.44, "density_g_per_cm3": 4.61, "formation_energy_eV_per_atom": -2.879, "band_gap_eV": 4.73, "least_direct_gap_eV": 4.73, "magnetic_order": "none"}, "measured": ["Measured at an unlisted temperature: a = 8.085 Å (Popovic et al., American Mineralogist, 2009; COD 9013642). The relaxed volume is the same. In the measured cell, the relaxed fractional coordinates put every atom within 0.01 Å of its measured place."], "notes_on_the_results": {"notes": ["Relaxed ZnAl₂O₄: space group Fd-3m, 14 atoms in the primitive cell, 9.44 Å³ per atom, 4.61 g/cm³", "Neighbours: Zn has 4 O at 1.95 Å [ZnO₄ tetrahedron]. Al has 6 O at 1.91 Å [AlO₆ octahedron, angles 83 to 97°]. O has 3 Al at 1.91 Å and 1 Zn at 1.95 Å. The shortest Al–Al distance is 2.86 Å, Zn–Al 3.35 Å and Zn–Zn 3.50 Å.", "Formation energy: −2.879 eV per atom, from hcp Zn (space group P6_3/mmc), fcc Al (space group Fm-3m) and O₂ molecules.", "Magnetism: no moments survive from a start with parallel spins.", "Band gap (r²SCAN): 4.73 eV, direct, at Γ."]}, "run_times": {"this_calculation": ["ABINIT, r²SCAN single point, 2 runs (14 atoms): 85 s (6×6×6 k-mesh) and 92 s (4×4×4 k-mesh, spin-polarised, light settings) on 16 vCPUs (AMD EPYC).", "The learned potential PET-OMat, finite-difference Hessian to precondition DFT's relaxation (14 atoms): 11 s on 4 vCPUs (AMD EPYC).", "ABINIT, r²SCAN relaxation (14 atoms, 4×4×4 k-mesh, 2 steps): 1.7 min on 16 vCPUs (AMD EPYC).", "ABINIT, r²SCAN single point with band energies (14 atoms, 4×4×4 k-mesh, bands at 52 k-points): 1.9 min on 16 vCPUs (AMD EPYC).", "Together these used 1.8 vCPU-hours."]}}